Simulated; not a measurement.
{"formula": "Hf4SnSiC2", "space_group": "P-6m2", "property": "plasma frequency and Fermi velocity", "method": {"name": "r²SCAN", "program": "The DFT code and BoltzTraP2 26.3.1", "known_error": "In our tests on 28 metals, its plasma frequencies missed the measured ones by 13% in the median and were mostly too high, most of all in the magnets Fe and FeSn, at 1.7 and 2.6 times the measured."}, "notes": ["BoltzTraP2 interpolated the bands from 5470 irreducible k-points. The sums over the Fermi surface are at 300 K, without spin–orbit coupling. The plasma frequency is Drude's, unscreened. All electrons are taken to have one mean free path λ, which isn't calculated. Correlations that make electrons heavier are left out."], "structure": {"cell": {"a": 3.302, "c": 13.874}, "sites": [["Hf", "2g", 0, 0, 0.3526], ["Hf", "2h", "1/3", "2/3", 0.1726], ["Sn", "1a", 0, 0, 0], ["Si", "1d", "1/3", "2/3", 0.5], ["C", "2i", "2/3", "1/3", 0.2613]], "relaxed_in": "r²SCAN", "starting_structure": "a calculated one from the Open Quantum Materials Database"}, "values": {"plasma_frequency_eV": 4.29, "rms_fermi_velocity_1e5_m_per_s": 6.31, "resistivity_times_mean_free_path_1e-16_ohm_m2": 17.9, "lowest_plasma_frequency_eV": 2.49, "highest_plasma_frequency_eV": 4.96, "resistivity_times_mean_free_path_along_best_axis_1e-16_ohm_m2": 14.1, "resistivity_times_mean_free_path_along_worst_axis_1e-16_ohm_m2": 40.3}, "ground_state": {"method": "r²SCAN", "program": "dft", "energy_above_hull_meV_per_atom": 87, "magnetic_order": "none"}, "notes_on_the_results": {"notes": ["The plasma frequency is 4.96 eV in the ab plane and 2.49 along c, with a root mean square of 4.29. On their own k-mesh, these sums have 0.29 states per eV and atom at the Fermi level.", "The resistivity times λ is 14.1 × 10⁻¹⁶ Ω m² in the ab plane and 40.3 along c, with a harmonic mean of 17.9."]}, "run_times": {"this_property": ["r²SCAN single point with band energies, 2 runs (8 atoms, 432 k-points): 16 s (bands at 72 k-points) and 22 s (bands at 132 k-points) on 4 vCPUs (AMD EPYC).", "r²SCAN single point with band energies, 11 runs (8 atoms, 432 k-points): from 15 s (bands at 320 k-points) to 51 s (bands at 1,960 k-points) on 16 vCPUs, summing to 4.9 min.", "BoltzTraP2, band interpolation and Boltzmann transport, 5 runs (8 atoms, 7 bands): from 7 s (72 irreducible k-points) to 45 s (1,960 irreducible k-points) on 4 vCPUs (AMD EPYC), summing to 82 s.", "BoltzTraP2, band interpolation and Boltzmann transport (8 atoms, 7 bands, 5,470 irreducible k-points): 3.2 min on 32 vCPUs (Intel Xeon).", "Together these used 3.2 vCPU-hours."]}}